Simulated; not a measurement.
{"formula": "FeP4", "space_group": "P2_1/c", "property": "point defect", "of": {"defect": "Fe vacancy", "site": ["Fe", "4e", 0.1426, 0.1695, 0.3812]}, "method": {"name": "r²SCAN supercell at one k-point, searched from several starting structures in PBEsol, corrected for its size, and set against HSE06's band edges", "program": "VASP 6.6.1, with our DFT code for the band edges and the permittivity, and pydefect 0.10.1 for the correction", "known_error": "This sort of defect wasn't checked systematically, but donors' levels deeper than 0.1 eV were 0.4 eV from measured ones on average, and anion vacancies' 0.6 eV; formation energies were 0.5 eV off for Schottky and Frenkel pairs, nearly all in halides, and a like calculation of neutral oxygen vacancies was 0.8 eV off."}, "notes": ["This method has missed carriers that trap themselves on low-spin Co in its oxides, so it may miss one on Fe here, and a level near a band edge may in truth be deeper.", "The remaining notes are on the crystal's structure and ground state.", "A real form can lie above another if it is made at high pressure or temperature. DFT can also misrank two forms, as r²SCAN puts rutile above anatase, and hcp Co above bcc.", "r²SCAN puts the magnetic metals Cr, Fe and Co too low in energy beside many of their compounds, so one that has been made can seem unstable, most of all where that element is among its competing phases.", "The gap in r²SCAN is typically 20 to 30% too narrow, by our tests."], "caution": "Some of these results are doubtful; see the notes after them.", "values": {"host_band_gap_eV": 2.04, "stable_charges": null, "transition_levels": [{"charges": "0/-1", "above_valence_band_eV": null, "below_conduction_band_eV": null}, {"charges": "-1/-2", "above_valence_band_eV": null, "below_conduction_band_eV": null}], "formation_energy_with_fermi_level_at_valence_band_top_eV": {"0": null, "-1": 3.01, "-2": null}, "formation_energy_with_fermi_level_in_mid_gap_eV": null, "growth_for_these_energies": {"favours_the_defect": "most", "chemical_potentials_from_elements_at_0_K_eV": {"Fe": -1.74}, "in_equilibrium_with": ["elemental P"]}, "opposite_growth": {"chemical_potentials_from_elements_at_0_K_eV": {"Fe": -0.86}, "in_equilibrium_with": ["solid FeP₂ from the Materials Project"], "adds_to_formation_energy_eV": 0.88}, "unpaired_electrons": {"0": 0, "-1": 1, "-2": 0}}, "structure": {"cell": {"a": 4.615, "b": 13.641, "c": 6.997, "beta": 101.57}, "sites": [["Fe", "2a", 0, 0, 0], ["Fe", "4e", 0.1426, 0.1695, 0.3812], ["P", "4e", 0.0725, 0.7249, 0.8644], ["P", "4e", 0.1961, 0.5535, 0.2506], ["P", "4e", 0.2636, 0.6129, 0.6953], ["P", "4e", 0.3455, 0.1072, 0.1465], ["P", "4e", 0.3686, 0.056, 0.5706], ["P", "4e", 0.4927, 0.2195, 0.9686]], "relaxed_in": "r²SCAN", "starting_structure": "a calculated one from the Materials Project"}, "ground_state": {"method": "r²SCAN", "program": "our DFT code", "energy_above_hull_meV_per_atom": 6, "magnetic_order": "none"}, "notes_on_the_results": {"notes": ["Charges from +2 to −2 were calculated, in a supercell of 120 atoms whose images lie 10.4 Å apart. There, at one mean-value k-point, away from Γ, VASP relaxed 14 defect structures with PBEsol, and then, with r²SCAN, the best at each charge that the defect held. A relaxation stops, often at its first step in the second functional, once it is predicted to gain under 4 meV more in the first or 8 meV in the second, and that gain is counted. One that runs out of steps may have up to 50 meV left. The size correction (after Kumagai and Oba) uses a static permittivity of 19 to 21 by axis. Of two sites it is on the one that is lowest at a charge of 0, by 0.43 eV in PBEsol. Its other charges were started only there, and on another site its levels may differ.", "Aligned by the mean electrostatic potential, HSE06's valence-band top lies 0.50 eV below r²SCAN's, and its conduction-band bottom 0.32 eV above r²SCAN's, whose gap is 1.22 eV with the supercell's settings. Unless it is said below, a deep level stays put while those edges move, so its depth changes by that edge's shift.", "At a charge of +1 the hole has a wide orbital made of the band's own states, so that hole's energy is counted from the valence-band top, and moves with it from r²SCAN to HSE06. It isn't clear whether one of its orbitals shifts with a band edge from r²SCAN to HSE06, which leaves its acceptor level (between 0.02 and 1.03 eV above the valence-band top) and its level (−1/−2) unsettled.", "At a charge of −1, with one unpaired electron and 42% of the atoms' spin on one Fe and one P, its 6 nearest P (at first 2.16 to 2.33 Å away) move by under 0.05 Å on average. At a charge of +1, with one unpaired electron and 38% of the atoms' spin on one Fe and one P, its 6 nearest P (at first 2.16 to 2.33 Å away) move by up to 0.2 Å outwards and 0.1 Å inwards. At a charge of −2, its 6 nearest P (at first 2.16 to 2.33 Å away) move by under 0.05 Å on average.", "At a charge of −2 the defect can capture a hole from the valence-band top, which frees 1.39 eV. Its luminescence isn't settled, since its level (−1/−2) turns on whether one of its orbitals moves with a band edge, which is in doubt, so these numbers are only for information. The atoms then move, by 0.8 amu^½ Å in mass-weighted distance, and give 0.09 eV to phonons, so the emission peaks at 1.30 eV. They relax too little within the cell for the phonons' energy to be told from noise, but by a classical estimate the band is 0.16 eV wide at half its height at 300 K. As it came, that energy is 41 meV, for a Huang–Rhys factor of 2.2, which is only for information. The two states' parabolas cross 4.7 eV up, which is the classical barrier to capture without light. Any error in HSE06's gap passes into these energies.", "The energy at a charge of +1 turns on whether one of its orbitals shifts with a band edge from r²SCAN to HSE06, so neither that nor its levels are settled. The closed shell at a charge of 0 came out unstable beside a stable open one, from whose structure it wasn't started. So a lower form or spin of it may have been missed, and its energy and levels aren't settled. That charge may be the lowest in mid-gap, so the energy there isn't settled. Two or more of the vacancy's holes can bond the anions around it in many ways, and the search began from few of those. In our tests on cations' vacancies a wider one lowered some states by over 1 eV, and changed the stable charges of 25 of 38, mostly by adding a positive one low in the gap. So at the charges that hold that many holes the energy may be too high, and a stable charge or a level may be missing or wrong. A separate search, for the crystal's doping limits, found this defect lower, with a formation energy at the valence-band top of 2.29 eV at a charge of +2 and 2.24 eV at +1, though perhaps on another site. So a stable charge or a level may be missing or wrong here. Whether a charge more positive than 0 is stable isn't known, since that turns on an energy that this method can't give.", "These numbers aren't settled, and are only for information. The charges that came out stable are +1, −1 and −2. With the Fermi level at the valence-band top, the formation energy came out at 2.52 eV at a charge of +1, 2.99 eV at 0 and 4.40 eV at −2. Counted from the valence-band top, the runs put the level (+1/−1) at 0.24 eV and the level (−1/−2) at 1.39 eV. In mid-gap the formation energy came out at 1.99 eV.", "Its structure at a charge of 0 isn't described here, and may differ by bonds that are broken or made. HSE06 may make the gap of a non-magnetic compound of Fe far too wide, as it does pyrite's by over 1 eV, so levels may lie nearer one edge or both than is given. The edges' error also passes into the formation energies of charged states, and of those with a shallow or localised carrier.", "The remaining notes are on the crystal's structure and ground state.", "The crystal lies 6 meV per atom above another structure of this formula, a measured one (COD 1539808) in space group C2/c."]}, "run_times": {"this_property": ["Our DFT code, r²SCAN single point (30 atoms, 20 k-points): 12 s on 4 vCPUs (Intel Xeon 6975P-C).", "Our DFT code, HSE06 single point with band energies (30 atoms, 36 k-points, bands at 7 k-points): 5.0 min on 32 vCPUs (AMD EPYC).", "Our DFT code, r²SCAN single point with band energies (30 atoms, 56 k-points, bands at 4 k-points): 18 s on 4 vCPUs (AMD EPYC).", "Our DFT code, r²SCAN DFPT Γ-point phonons, permittivity and Born charges with their ground state (30 atoms, 56 k-points, further k-points of its own for the field's response): 2.9 min on 16 vCPUs (AMD EPYC).", "pydefect, finite-size charge corrections, 15 runs: 2 to 4 s each on 4 vCPUs, summing to 43 s.", "Its runs, timed or not, include those on the perfect crystal, and any on an element, but not those behind its hull of competing phases."]}}